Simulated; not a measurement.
{"formula": "SrAuZn", "space_group": "P-6m2", "property": "plasma frequency and Fermi velocity", "method": {"name": "r²SCAN", "program": "The DFT code and BoltzTraP2 26.3.1", "known_error": "In our tests on 28 metals, its plasma frequencies missed the measured ones by 13% in the median and were mostly too high, most of all in the magnets Fe and FeSn, at 1.7 and 2.6 times the measured."}, "notes": ["BoltzTraP2 interpolated the bands from 243 irreducible k-points. The sums over the Fermi surface are at 300 K, without spin–orbit coupling. The plasma frequency is Drude's, unscreened. All electrons are taken to have one mean free path λ, which isn't calculated. Correlations that make electrons heavier are left out."], "caution": "The crystal's structure or ground state is in some doubt; see the notes after the results.", "structure": {"cell": {"a": 4.524, "c": 4.25}, "sites": [["Sr", "1a", 0, 0, 0], ["Au", "1d", "1/3", "2/3", 0.5], ["Zn", "1f", "2/3", "1/3", 0.5]], "relaxed_in": "r²SCAN", "starting_structure": "a calculated one from the Alexandria database"}, "values": {"plasma_frequency_eV": 5.55, "rms_fermi_velocity_1e5_m_per_s": 7.7, "resistivity_times_mean_free_path_1e-16_ohm_m2": 13.8, "lowest_plasma_frequency_eV": 4.3, "highest_plasma_frequency_eV": 6.08, "resistivity_times_mean_free_path_along_best_axis_1e-16_ohm_m2": 11.9, "resistivity_times_mean_free_path_along_worst_axis_1e-16_ohm_m2": 20.0}, "ground_state": {"method": "r²SCAN", "program": "dft", "energy_above_hull_meV_per_atom": 0, "magnetic_order": "none"}, "notes_on_the_results": {"notes": ["The plasma frequency is 6.08 eV in the ab plane and 4.30 along c, with a root mean square of 5.55. On their own k-mesh, these sums have 0.50 states per eV and atom at the Fermi level.", "The resistivity times λ is 11.9 × 10⁻¹⁶ Ω m² in the ab plane and 20.0 along c, with a harmonic mean of 13.8.", "The remaining notes are on the crystal's structure and ground state.", "Learned potentials relaxed some other structures of this formula and put them higher, and DFT didn't calculate them, so one may still be lower."]}, "run_times": {"this_property": ["r²SCAN single point with band energies, 3 runs (3 atoms, 9×9×9 k-mesh): from 10 s (bands at 243 k-points) to 15 s (bands at 320 k-points) on 4 vCPUs (Intel Xeon), summing to 36 s.", "BoltzTraP2, band interpolation and Boltzmann transport, 2 runs (3 atoms, 4 bands): 12 s (84 irreducible k-points) and 12 s (243 irreducible k-points) on 4 vCPUs (AMD EPYC).", "Together these used 4.0 vCPU-minutes."]}}